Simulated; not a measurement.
{"formula": "Ca3Ni2Sn4", "space_group": "C2/m", "property": "orbital make-up of the electronic states", "method": {"name": "r²SCAN, with Löwdin's projections of the states", "program": "our DFT code", "known_error": "In our tests on 61 crystals, our DFT code and VASP agreed within 0.05 eV on a centre and 1 point on a share nine times in ten, but another choice of orbitals often changes a share by 10 to 60% of itself, and typically moves a centre by 0.1 eV, or by 0.3 for an early metal's d and 0.7 for a metal's p."}, "notes": ["Our DFT code projects the states on free atoms' orbitals, made orthogonal by Löwdin's method, and our own script averages over energy, so counts and shares are approximate.", "A shell's centre is the mean energy of the middle 80% of its filled states, over all its element's atoms, and its marks are the means around their 10% and 90% points. Its count includes its share of the bonds, so a formally empty shell has one too.", "Energies are from the Fermi level, and states are counted down to −12 eV, or −17 for Sn 5s and Sn 5p. A shell may have gaps between its marks, so its centre is a mean and needn't be a level. Weight in a distant band can pull a mark far out, and the centre too.", "Densities of states are of both spins, and are converged to about 5%, except beside narrow peaks and in dips. Those at the Fermi level are averaged over about 0.1 eV, so beside a steep edge they take in its tail.", "The rest of the states lies in shells that aren't named, such as most elements' outer s, or in no orbital, as between the atoms. Most metals' empty p shells aren't projected on, so their neighbours' counts and shares take in part of that weight.", "The empty d shell of Ca is projected on for the shares, and not for the counts.", "The d shell of Ca is wide enough to take in part of the neighbours' states, so its weight at the Fermi level can be too high.", "These states are calculated without spin–orbit coupling, which would split Sn 5p."], "structure": {"cell": {"a": 11.208, "b": 4.57, "c": 8.668, "beta": 105.23}, "sites": [["Ca", "2a", 0, 0, 0], ["Ca", "4i", 0.3832, 0, 0.3113], ["Ni", "4i", 0.313, 0, 0.6347], ["Sn", "4i", 0.1078, 0, 0.4091], ["Sn", "4i", 0.2882, 0, 0.9147]], "relaxed_in": "r²SCAN", "starting_structure": "a calculated one from the Alexandria database"}, "values": {"filled_shells": {"Ni 3d": {"electrons_per_atom": 9.0, "centre_eV": -1.71, "lower_mark_eV": -2.7, "upper_mark_eV": -0.8}, "Sn 5s": {"electrons_per_atom": 1.6, "centre_eV": -7.47, "lower_mark_eV": -9.2, "upper_mark_eV": -3.5}, "Sn 5p": {"electrons_per_atom": 3.4, "centre_eV": -2.46, "lower_mark_eV": -5.1, "upper_mark_eV": -0.6}}, "states_at_the_fermi_level_per_eV_per_atom": 0.48, "mean_states_per_eV_per_atom_in_ranges_from_the_fermi_level": {"−1.5 to 0 eV": 0.84, "−0.3 to 0 eV": 0.64, "0 to 0.3 eV": 0.39, "0 to 1.5 eV": 0.41}, "shares_at_the_fermi_level_percent": {"Sn 5p": 38, "Ni 3d": 29, "Ca 3d": 23, "Sn 5s": 4, "the rest": 6}, "states_at_the_fermi_level_per_eV_per_atom_of_its_element": {"Ca 3d": 0.33, "Ni 3d": 0.63, "Sn 5s": 0.043, "Sn 5p": 0.42}}, "ground_state": {"method": "r²SCAN", "program": "our DFT code", "energy_above_hull_meV_per_atom": 20, "magnetic_order": "none"}, "notes_on_the_results": {"notes": ["Within 1.5 eV of the Fermi level the density of states, per eV and atom and averaged over about 0.1 eV, is highest (1.46) at the lower end of that range. Within 1.5 eV of the Fermi level it is lowest (0.28) at the upper end of that range."]}, "run_times": {"this_property": ["Our DFT code, r²SCAN single point with density of states, 2 runs (9 atoms, 405 k-points, 2,048-point k-mesh for the density of states): 44 to 55 s each on 16 vCPUs (AMD EPYC).", "Of these, the runs added for the analysis of the shells (methods run: r²SCAN) used 12 vCPU-minutes.", "Of these, the runs added for the analysis of the Fermi level (methods run: r²SCAN) used 15 vCPU-minutes.", "A calculation may also rest on runs that weren't added for it."]}}